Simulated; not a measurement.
{"formula": "Cu3SbSe3", "space_group": "Pnma", "property": "Mössbauer parameters", "of": {"nucleus": "121Sb"}, "method": {"name": "r²SCAN", "program": "dft", "known_error": "In our tests its isomer shifts missed 16 measured ones by 0.5 mm/s on average, and its quadrupole couplings missed 83 measured ones of various elements, three of them Sb's, by 10% in the median."}, "notes": ["The parameters are for atoms at rest. Velocities are for the γ ray of 37.13 keV. The coupling is eQVzz, for the ground level's tabulated quadrupole moment Q of −543 mb (Stone, IAEA, INDC(NDS)-0833, 2021).", "The isomer shift is against InSb, from the density at the nucleus by a straight line that is fitted to the measured shifts of 16 sites. In our tests that line put InSb itself at +0.47 mm/s, and not at zero. How well it ranks similar crystals hasn't been tested.", "Spin–orbit coupling is left out, which can move the gradients at and beside Sb. In our tests it moved some heavy elements' by next to nothing, and Bi's in Bi₂Se₃ by over half.", "The remaining notes are on the crystal's structure and ground state.", "r²SCAN puts Cu's and Ag's filled d levels too high, so such a compound's gap is typically 0.6 to 1.1 eV too narrow, and can close."], "values": {"sites": {"Sb": {"isomer_shift_mm_per_s": -4.61, "quadrupole_coupling_mm_per_s": 8.84, "Vzz_1e21_V_per_m2": -20.2, "asymmetry": 0.23, "Vzz_axis": "at 59° to its shortest bond (to Se)"}}}, "structure": {"cell": {"a": 8.017, "b": 10.604, "c": 6.829}, "sites": [["Cu", "4c", 0.209, 0.25, 0.0532], ["Cu", "8d", 0.1034, 0.0508, 0.2269], ["Sb", "4c", 0.2472, 0.25, 0.6165], ["Se", "4c", 0.0089, 0.25, 0.3555], ["Se", "8d", 0.1576, 0.0598, 0.8449]], "relaxed_in": "r²SCAN", "starting_structure": "a measured one from the Crystallography Open Database"}, "ground_state": {"method": "r²SCAN", "program": "dft", "energy_above_hull_meV_per_atom": 31, "magnetic_order": "none"}, "notes_on_the_results": {"notes": ["By Löwdin's projections, Sb's valence shell holds 1.85 s and 2.66 p electrons, of which the p orbital along the axis of Vzz holds 1.05 electrons, and the two across it 0.80 each on average. These counts move charge from anions to cations, so they compare only between sites with like neighbours, and to about 0.03 electron. In our tests such counts followed large changes of a gradient, but not always those of about 10%. In a few test crystals an s electron was worth about −19 mm/s of shift, and a p electron +1."]}, "run_times": {"this_property": ["r²SCAN single point with electric field gradients (28 atoms, 72 k-points): 25 s on 16 vCPUs (AMD EPYC).", "r²SCAN single point (28 atoms, 72 k-points): 29 s on 16 vCPUs (AMD EPYC).", "Together these used 14 vCPU-minutes."]}}